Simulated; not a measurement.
{"formula": "AgBiZrS4", "space_group": "Imma", "property": "infrared spectrum", "method": {"name": "r²SCAN, from the harmonic vibrations at Γ and the Born charges", "program": "dft", "known_error": "In our tests of r²SCAN on 200 measured infrared and Raman lines of 41 crystals, half of the frequencies were within 1.6% and nine in ten within 7%, soft ones worst, but no intensity was compared with a measurement."}, "notes": ["By symmetry, the optical modes are 5Ag + 2B1g + 4B2g + 4B3g, seen in Raman spectra alone; 8B1u + 6B2u + 6B3u, seen in infrared spectra alone; and 4Au, seen in neither.", "Only a few kinds of bond are examined in naming a mode's motion, so it may also stretch others.", "The lines are at their harmonic, transverse frequencies. Stability away from Γ wasn't calculated. Intensities are areas, averaged over directions and for a mole of the formula as it's written. A relative one has the largest as 100, and is null where symmetry forbids the line. Brackets give the direction of the field that is absorbed. Only the main shares of the kinetic energy are given.", "The values leave out spin–orbit coupling.", "The remaining notes are on the crystal's structure and ground state.", "r²SCAN puts Cu's and Ag's filled d levels too high, so such a compound's gap is typically 0.6 to 1.1 eV too narrow, and can close."], "caution": "Some of these results are doubtful; see the notes after them.", "structure": {"cell": {"a": 7.638, "b": 7.91, "c": 11.264}, "sites": [["Ag", "4e", 0, 0.25, 0.6313], ["Bi", "4a", 0, 0, 0], ["Zr", "4c", 0.25, 0.25, 0.25], ["S", "8h", 0, 0.0256, 0.2476], ["S", "8i", 0.2458, 0.25, 0.477]], "relaxed_in": "r²SCAN", "starting_structure": "a calculated one from the Alexandria database"}, "values": {"infrared_active_lines": 20, "strongest_line_cm-1": 129, "its_intensity_km_per_mol": 1048, "total_intensity_km_per_mol": 4835, "highest_polar_longitudinal_frequency_cm-1": 336, "lines": [{"frequency_cm-1": 41, "symmetry": "Au", "relative_intensity": null, "raman_active": false, "kinetic_energy": "Bi 77%"}, {"frequency_cm-1": 42, "symmetry": "B2u (∥ b)", "relative_intensity": 0, "raman_active": false, "kinetic_energy": "Bi 74%"}, {"frequency_cm-1": 50, "symmetry": "B2u (∥ b)", "relative_intensity": 2, "raman_active": false, "kinetic_energy": "Ag 51%, Bi 44%"}, {"frequency_cm-1": 54, "symmetry": "B3u (∥ a)", "relative_intensity": 0, "raman_active": false, "kinetic_energy": "Zr 39%, Bi 34%, Ag 17%"}, {"frequency_cm-1": 63, "symmetry": "B1u (∥ c)", "relative_intensity": 2, "raman_active": false, "kinetic_energy": "Ag 51%, Bi 36%"}, {"frequency_cm-1": 64, "symmetry": "B3u (∥ a)", "relative_intensity": 0, "raman_active": false, "kinetic_energy": "Ag 49%, Zr 41%"}, {"frequency_cm-1": 67, "symmetry": "B2g", "relative_intensity": null, "raman_active": true, "kinetic_energy": "Ag 98%"}, {"frequency_cm-1": 68, "symmetry": "B3g", "relative_intensity": null, "raman_active": true, "kinetic_energy": "Ag 98%"}, {"frequency_cm-1": 73, "symmetry": "B1u (∥ c)", "relative_intensity": 1, "raman_active": false, "kinetic_energy": "Bi 66%, Zr 26%"}, {"frequency_cm-1": 73, "symmetry": "Au", "relative_intensity": null, "raman_active": false, "kinetic_energy": "Zr 74%, Bi 17%"}, {"frequency_cm-1": 75, "symmetry": "Ag", "relative_intensity": null, "raman_active": true, "kinetic_energy": "Ag 98%"}, {"frequency_cm-1": 107, "symmetry": "B2u (∥ b)", "relative_intensity": 53, "raman_active": false, "kinetic_energy": "S 39%, Bi 28%, Ag 21%"}, {"frequency_cm-1": 125, "symmetry": "B1u (∥ c)", "relative_intensity": 50, "raman_active": false, "kinetic_energy": "Bi 32%, S 31%, Ag 19%"}, {"frequency_cm-1": 129, "symmetry": "B3u (∥ a)", "relative_intensity": 100, "raman_active": false, "kinetic_energy": "Zr 59%, S 28%", "motion": "stretches Zr–S"}, {"frequency_cm-1": 134, "symmetry": "Au", "relative_intensity": null, "raman_active": false, "kinetic_energy": "S 83%"}, {"frequency_cm-1": 162, "symmetry": "B2u (∥ b)", "relative_intensity": 15, "raman_active": false, "kinetic_energy": "S 81%"}, {"frequency_cm-1": 162, "symmetry": "B1u (∥ c)", "relative_intensity": 81, "raman_active": false, "kinetic_energy": "S 64%, Zr 29%"}, {"frequency_cm-1": 168, "symmetry": "B2u (∥ b)", "relative_intensity": 23, "raman_active": false, "kinetic_energy": "S 72%, Zr 25%"}, {"frequency_cm-1": 169, "symmetry": "B3u (∥ a)", "relative_intensity": 54, "raman_active": false, "kinetic_energy": "S 67%, Bi 18%"}, {"frequency_cm-1": 171, "symmetry": "B3u (∥ a)", "relative_intensity": 9, "raman_active": false, "kinetic_energy": "S 83%, Zr 17%", "motion": "stretches Zr–S"}, {"frequency_cm-1": 200, "symmetry": "B1u (∥ c)", "relative_intensity": 4, "raman_active": false, "kinetic_energy": "Zr 71%, S 16%"}, {"frequency_cm-1": 208, "symmetry": "B1u (∥ c)", "relative_intensity": 0, "raman_active": false, "kinetic_energy": "S 94%"}, {"frequency_cm-1": 214, "symmetry": "B3g", "relative_intensity": null, "raman_active": true, "kinetic_energy": "S 100%"}, {"frequency_cm-1": 216, "symmetry": "B1g", "relative_intensity": null, "raman_active": true, "kinetic_energy": "S 100%"}, {"frequency_cm-1": 222, "symmetry": "B1g", "relative_intensity": null, "raman_active": true, "kinetic_energy": "S 100%", "motion": "stretches Zr–S"}, {"frequency_cm-1": 225, "symmetry": "Au", "relative_intensity": null, "raman_active": false, "kinetic_energy": "S 95%", "motion": "stretches Zr–S"}, {"frequency_cm-1": 227, "symmetry": "B2g", "relative_intensity": null, "raman_active": true, "kinetic_energy": "S 100%"}, {"frequency_cm-1": 229, "symmetry": "Ag", "relative_intensity": null, "raman_active": true, "kinetic_energy": "S 99%"}, {"frequency_cm-1": 242, "symmetry": "B3g", "relative_intensity": null, "raman_active": true, "kinetic_energy": "S 100%"}, {"frequency_cm-1": 254, "symmetry": "B2g", "relative_intensity": null, "raman_active": true, "kinetic_energy": "S 99%", "motion": "stretches Ag–S and Zr–S"}, {"frequency_cm-1": 267, "symmetry": "Ag", "relative_intensity": null, "raman_active": true, "kinetic_energy": "S 100%"}, {"frequency_cm-1": 272, "symmetry": "B3g", "relative_intensity": null, "raman_active": true, "kinetic_energy": "S 99%", "motion": "stretches Ag–S"}, {"frequency_cm-1": 285, "symmetry": "B2u (∥ b)", "relative_intensity": 30, "raman_active": false, "kinetic_energy": "S 70%, Zr 26%", "motion": "stretches Zr–S and Ag–S"}, {"frequency_cm-1": 287, "symmetry": "B3u (∥ a)", "relative_intensity": 2, "raman_active": false, "kinetic_energy": "S 78%", "motion": "stretches Zr–S and Ag–S"}, {"frequency_cm-1": 287, "symmetry": "Ag", "relative_intensity": null, "raman_active": true, "kinetic_energy": "S 99%", "motion": "stretches Ag–S"}, {"frequency_cm-1": 289, "symmetry": "B1u (∥ c)", "relative_intensity": 22, "raman_active": false, "kinetic_energy": "S 76%, Zr 18%", "motion": "stretches Zr–S and Ag–S"}, {"frequency_cm-1": 313, "symmetry": "B1u (∥ c)", "relative_intensity": 12, "raman_active": false, "kinetic_energy": "S 87%", "motion": "stretches Zr–S and Ag–S"}, {"frequency_cm-1": 317, "symmetry": "B2g", "relative_intensity": null, "raman_active": true, "kinetic_energy": "S 100%", "motion": "stretches Zr–S"}, {"frequency_cm-1": 334, "symmetry": "Ag", "relative_intensity": null, "raman_active": true, "kinetic_energy": "S 100%", "motion": "stretches Ag–S and Zr–S"}]}, "ground_state": {"method": "r²SCAN", "program": "dft", "energy_above_hull_meV_per_atom": 0, "magnetic_order": "none"}, "notes_on_the_results": {"notes": ["The second strongest line, at 162 cm⁻¹, is 81% as strong as the strongest, so a small error could make them change places.", "The Born charges, as means over directions and each element's atoms, are 1.24 for Ag, 4.72 for Bi, 5.56 for Zr and −2.88 for S. A line's dipole needn't follow from the mean Born charges, since their principal values run from 2.50 to 8.13 for Bi, from 3.66 to 8.63 for Zr and from −4.03 to −1.89 for S."]}, "run_times": {"this_property": ["r²SCAN DFPT Γ-point phonons, permittivity and Born charges with their ground state (14 atoms, 72 k-points, further k-points of its own for the field's response): 83 s on 16 vCPUs (AMD EPYC)."]}}